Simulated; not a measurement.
{"formula": "C2O5F2", "space_group": "P4_12_12", "property": "Bader charges", "method": {"name": "r²SCAN+rVV10, with Bader's analysis of the density", "program": "our DFT code", "known_error": "In our tests on over 100 crystals, our DFT code's and VASP's mean charges of an element differed by 0.01 e in the median, and by about 0.3 e at most, in perchlorates, where our DFT code's match a calculation with all the electrons."}, "notes": ["Sites are numbered by element in the order of the structure's list, and are given only where an element's atoms differ by 0.05 e or more.", "A Bader charge is not an oxidation state: in a salt it's usually smaller, and in an alloy it also counts how the atoms share the space.", "Our own script averages the atoms' charges, and gives any maximum of the density on a bond between two like atoms of a non-metal or metalloid to those atoms.", "The remaining notes are on the crystal's structure and ground state.", "In a crystal of molecules, the gap in r²SCAN+rVV10 was typically 35 to 45% narrower than by G₀W₀ in our tests."], "values": {"mean_charges_e": {"C": 2.4, "O": -0.7, "F": -0.65}, "charges_of_unlike_sites_e": {"O1": 0.03, "O2": -0.56, "O3": -1.21}, "mean_basin_volumes_Å3": {"C": 3.0, "O": 14.2, "F": 14.4}}, "structure": {"cell": {"a": 5.997, "c": 11.788}, "sites": [["C", "8b", 0.2004, 0.2644, 0.204], ["O", "4a", 0.6455, 0.6455, 0], ["O", "8b", 0.0797, 0.165, 0.2872], ["O", "8b", 0.1427, 0.3352, 0.1153], ["F", "8b", 0.0952, 0.7711, 0.0056]], "relaxed_in": "r²SCAN+rVV10", "starting_structure": "a calculated one from the Materials Cloud three-dimensional crystals database, as copied in the data set Massive Atomic Diversity"}, "ground_state": {"method": "r²SCAN+rVV10", "program": "our DFT code", "energy_above_hull_meV_per_atom": 286, "magnetic_order": "none"}, "run_times": {"this_property": ["Our DFT code, r²SCAN+rVV10 single point with Bader charges (36 atoms, 100 k-points): 18 s on 16 vCPUs (Intel Xeon)."]}}